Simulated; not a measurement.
{"formula": "PbCrF5", "space_group": "C2/c", "property": "relaxed structure and formation energy", "method": {"name": "r²SCAN+U (U = 1 eV on Cr)", "program": "dft", "known_error": "On oxides and halides with a U in our tests, it missed measured formation enthalpies by 0.03 eV per atom and volumes by 1% on average. Its competing phases and elements may have used any of our builds. Put on one zero, their energies agreed within 0.13 meV per atom in nine of ten, but about one magnetic run in fifty ended in another state."}, "notes": ["A learned potential took the relaxation's first steps, and DFT finished it. No distortion of lower symmetry was looked for, except any that an order of spins or orbitals brings, so the crystal may be unstable against one.", "The values with spin–orbit coupling rest on a further run, with no atom moved and the spins started along c. All the others leave it out. In our tests on four compounds of Pb, formation energies lay 0.12 eV per atom below measured enthalpies on average without the coupling, and 0.03 below with it.", "The hull is built from a list of measured and predicted phases of these elements, in the same method. Most of those were relaxed by a learned potential and then loosely by DFT, which in a few left the potential's cell as it was.", "The energies of the metals with a U, and of O₂, F₂ and Cl₂, each have a shift that is fitted to measured formation enthalpies.", "In our tests on fluorides of Cr and Co, the method favoured the metal's higher valence by about 0.2 eV per metal atom, which bears on the energy above the hull.", "A label such as F1 counts that element's sites, in the structure's order.", "The formation energy is relative to fcc Pb, Cr's fitted energy and F₂'s fitted energy.", "Our list of phases has no other structure of this formula, so none was compared.", "Its gap is called direct or indirect in the zone of the magnetic cell, which is twice as large as the crystal's primitive cell and folds its bands.", "In our tests on five chlorides and bromides, the gap in r²SCAN with a U was up to 1.5 eV too narrow. We have tested no fluoride, whose gap may be several eV too narrow.", "r²SCAN+U can choose the wrong magnetic order, or give one to a crystal that really has none."], "caution": "Some of these results are doubtful; see the notes after them.", "values": {"formation_energy_eV_per_atom": -2.826, "energy_above_hull_meV_per_atom": 40, "band_gap_eV": 3.24, "gap_is_direct": false, "least_direct_gap_eV": 3.27, "density_g_per_cm3": 5.48, "volume_Å3_per_atom": 15.32, "magnetic_order": "antiferromagnetic", "kind_of_order_is_decided_in_this_method": true, "net_moment_μB_per_formula_unit": 0.0, "formation_energy_with_spin_orbit_eV_per_atom": -2.77, "band_gap_with_spin_orbit_eV": 3.2, "dimensions_of_bonding": 3, "is_polar": false, "nearest_neighbours_Å": {"Cr–F": 1.88, "Pb–F": 2.38}, "neighbours": {"Pb": "7 F at 2.38 to 2.79 Å", "Cr": "6 F (2 at 1.88, 2 at 1.92 and 2 at 1.96 Å) [CrF₆ octahedron]", "F1": "2 Cr at 1.96 Å (156° apart) and 1 Pb at 2.79 Å", "F2": "1 Cr at 1.92 Å and 2 Pb at 2.42 and 2.62 Å", "F3": "1 Cr at 1.88 Å and 1 Pb at 2.38 Å (Cr–F–Pb 151°)"}, "shortest_distances_of_other_pairs_Å": {"Pb–Cr": 3.73, "Cr–Cr": 3.84, "Pb–Pb": 3.86}, "lowest_mixture_of_other_formulas": [{"formula": "Pb5Cr3F19", "space_group": "I4cm", "share_of_atoms": 0.771, "formation_energy_eV_per_atom": -2.813}, {"formula": "CrF3", "space_group": "R-3c", "share_of_atoms": 0.229, "formation_energy_eV_per_atom": -3.044, "structure_is_from": "the Materials Project"}], "energy_above_that_mixture_meV_per_atom": 40}, "structure": {"cell": {"a": 8.626, "b": 6.837, "c": 7.674, "beta": 108.59}, "sites": [["Pb", "4e", 0, 0.4674, 0.25], ["Cr", "4a", 0, 0, 0], ["F", "4e", 0, 0.0589, 0.25], ["F", "8f", -0.0415, 0.2732, 0.9446], ["F", "8f", 0.2259, -0.0503, 0.5756]], "relaxed_in": "r²SCAN+U (U = 1 eV on Cr)", "before_relaxation": {"source": "a calculated one from the Alexandria database", "space_group": "C2/c", "cell": {"a": 9.438, "b": 6.962, "c": 7.87, "beta": 114.26}, "sites": [["Pb", "4e", 0, 0.4619, 0.25], ["Cr", "4a", 0, 0, 0], ["F", "4e", 0, 0.0583, 0.25], ["F", "8f", 0.0027, 0.2788, 0.9668], ["F", "8f", 0.2226, 0.005, 0.6104]]}}, "notes_on_the_results": {"notes": ["The crystal's relaxation moved far from the starting structure.", "Through its 7 F, Pb shares edges with 2 Pb and 2 Cr, and corners with 4 Cr. Through its 6 F, Cr shares edges with 2 Pb, and corners with 4 Pb and 2 Cr (Cr–F–Cr 156°).", "Occupations of the d shells' natural orbitals, out of 1 for each spin, with U = 1 eV on Cr: Cr, majority 0.98, 0.97 × 2, 0.26, 0.21 and minority 0.21, 0.17, 0.09 × 2, 0.07."]}, "run_times": {"relaxation_and_ground_state": ["The learned potential PET-OMat, first guess at the structure, which DFT may not use (14 atoms): 6 s on 4 vCPUs (AMD EPYC).", "r²SCAN+U single point, 13 runs: from 15 s (14 atoms, 45 k-points, spin-polarised) to 44 s (14 atoms, 75 k-points, spin-polarised, light settings) on 4 vCPUs, summing to 4.9 min.", "r²SCAN+U single point, 10 runs (spin-polarised): from 6 s (28 atoms, 36 k-points, light settings) to 46 s (28 atoms, 120 k-points) on 16 vCPUs, summing to 2.8 min.", "r²SCAN+U relaxation, 4 runs (spin-polarised): from 8 s (28 atoms, 24 k-points, 2 steps) to 38 s (28 atoms, 24 k-points, 10 steps) on 16 vCPUs (Intel Xeon), summing to 76 s.", "r²SCAN+U single point with band energies, 4 runs (28 atoms, spin-polarised): from 17 s (16 k-points, bands at 12 k-points) to 1.8 min (120 k-points, bands at 114 k-points) on 16 vCPUs, summing to 3.6 min.", "r²SCAN+U+SOC single point with band energies (28 atoms, 16 k-points, bands at 12 k-points): 56 s on 16 vCPUs (Intel Xeon).", "Together these used 2.6 vCPU-hours."]}}